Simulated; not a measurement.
{"formula": "PdSn2", "space_group": "I4_1/acd", "property": "relaxed structure and ground state", "method": {"name": "r²SCANh", "program": "dft", "in_general": "The crystal is relaxed with density functional theory in a plane-wave PAW code, using r²SCANh, a hybrid of r²SCAN with a tenth of exact exchange, with spin. DFT starts from a learned potential's guess (PET-MAD or PET-OMat) where that lies near the starting structure, and from the starting structure too where the guess goes far. A few collinear magnetic orders are tried wherever a moment survives, and the relaxation keeps the starting symmetry unless such an order lowers it. All this is at 0 K, for perfectly ordered crystals, without zero-point energy, spin–orbit coupling, a Hubbard U or long-range dispersion forces. Here r²SCAN relaxes each crystal first and searches its magnetic orders. r²SCANh then relaxes it again on a coarser k-mesh, and its energy is corrected to the usual mesh by the change that r²SCAN shows between the two. That leaves an error of about 2 meV per atom in an insulator, and up to 20 in a metal. Where both functionals give a crystal no moments and a gap of over 0.15 eV, and r²SCAN shows that the coarser mesh displaces its structure, that is corrected in the same way."}, "notes": ["r²SCANh began from r²SCAN's result, and ran on a coarser k-mesh. Its energy is corrected to the usual mesh by the change that r²SCAN shows between the two, which in a metal leaves it uncertain by 5 to 20 meV per atom."], "values": {"volume_Å3_per_atom": 21.6, "density_g_per_cm3": 8.81, "formation_energy_eV_per_atom": -0.354, "band_gap_eV": 0.0, "magnetic_order": "none"}, "structure": {"origin_choice": 2, "cell": {"a": 6.543, "c": 24.22}, "sites": [["Pd", "16d", 0, 0.25, 0.3163], ["Sn", "16e", 0.2501, 0, 0.25], ["Sn", "16f", 0.1586, 0.4086, 0.125]], "relaxed_in": "r²SCANh", "starting_structure": "a measured one from the Crystallography Open Database", "before_relaxation": {"space_group": "I4_1/acd", "origin_choice": 2, "cell": {"a": 6.491, "c": 24.353}, "sites": [["Pd", "16d", 0, 0.25, 0.3167], ["Sn", "16e", 0.2474, 0, 0.25], ["Sn", "16f", 0.1578, 0.4078, 0.125]]}}, "measured": ["Measured at an unlisted temperature: a = 6.491 Å and c = 24.353 Å (Solid State Sciences 6, 147, 2004; COD 1536200). The relaxed volume is 1.1% larger. In the measured cell, the relaxed fractional coordinates put every atom within 0.02 Å of its measured place."], "notes_on_the_results": {"notes": ["Relaxed PdSn₂: space group I4_1/acd, 24 atoms in the primitive cell, 21.60 Å³ per atom, 8.81 g/cm³", "Neighbours: Pd has 8 Sn (4 at 2.82 and 4 at 2.84 Å) and 1 Pd at 2.84 Å. Sn1 has 4 Pd at 2.82 Å and 6 Sn (2 at 3.14 and 4 at 3.27 Å). Sn2 has 4 Pd at 2.84 Å and 3 Sn (1 at 2.93 and 2 at 3.14 Å).", "Formation energy: −0.354 eV per atom, from fcc Pd (space group Fm-3m, ferromagnetic in the lowest state that our search found in r²SCANh, unlike the real metal) and grey Sn (space group Fd-3m).", "Magnetism: no moments. No lower state with moments came from a search in r²SCAN, or from a start with high spins in r²SCANh.", "r²SCAN had relaxed the crystal to 21.83 Å³ per atom.", "Band gap (r²SCANh): none, so it is a metal."]}, "run_times": {"this_calculation": ["The learned potential PET-MAD, first guess at the structure, which DFT may not use (24 atoms): 11 s on 4 vCPUs (AMD EPYC).", "r²SCAN single point, 3 runs (24 atoms): from 20 s (25 k-points) to 34 s (25 k-points, spin-polarised) on 4 vCPUs (Intel Xeon), summing to 80 s.", "r²SCAN single point, 4 runs (24 atoms): from 12 s (64 k-points, spin-polarised, light settings) to 17 s (243 k-points) on 16 vCPUs (AMD EPYC), summing to 56 s.", "r²SCAN relaxation (24 atoms, 72 k-points, 4 steps): 12 s on 16 vCPUs (AMD EPYC).", "r²SCANh single point, 3 runs (24 atoms, 25 k-points): from 88 s to 3.8 min (spin-polarised) on 32 vCPUs, summing to 8.2 min.", "r²SCANh relaxation (24 atoms, 25 k-points, 5 steps): 7.0 min on 32 vCPUs (Intel Xeon).", "Together these used 8.5 vCPU-hours."]}}